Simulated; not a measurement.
{"formula": "NaNiF3", "space_group": "Pnma", "property": "surface energy and band edges", "of": {"face": "(0 0 1)", "termination": "2 F, with F at 0.47 Å beneath it as cut"}, "method": {"name": "r²SCAN+U (U = 2.4 eV on Ni) on a slab, with HSE06 for the band edges that are marked so", "program": "dft", "known_error": "Magnets with a gap are untested, and on ten faces of other crystals ionisation energies were on average 0.8 eV too low in r²SCAN and 0.4 eV off in HSE06, and up to 1.7 and 1.1 too low. No slab in those tests had a U."}, "notes": ["The slab was started in the crystal's magnetic order, and no other was tried at the face.", "The band edges are the crystal's own, and leave out the face's states in the gap.", "The moments are sizes, for each element's outermost atoms, however deep those lie. Each is within a sphere whose radius is about 0.4 of its atom's shortest bond, so a change in that bond at the face changes the value by that alone.", "The cut breaks 14.2 Na–F (2.26 to 2.51 Å) and 9.4 Ni–F (2.01 Å) bonds per nm², for the two new faces together.", "With a U, the d or f electrons at a face may have several states, and no other was sought.", "The slab is bare and stoichiometric. A learned potential (PET-OMat) chose its cut and starting positions, from which r²SCAN+U relaxed it, with its middle held. A reconstruction may have been missed.", "The remaining notes are on the crystal's structure and ground state.", "In our tests on five chlorides and bromides, the gap in r²SCAN with a U was up to 1.5 eV too narrow. We have tested no fluoride, whose gap may be several eV too narrow.", "r²SCAN+U can choose the wrong magnetic order, or give one to a crystal that really has none."], "structure": {"cell": {"a": 5.539, "b": 7.652, "c": 5.325}, "sites": [["Na", "4c", 0.0622, 0.25, 0.4819], ["Ni", "4a", 0, 0, 0], ["F", "4c", 0.4633, 0.25, 0.6073], ["F", "8d", 0.1997, 0.5557, 0.6954]], "relaxed_in": "r²SCAN+U (U = 2.4 eV on Ni)", "starting_structure": "a measured one from the Crystallography Open Database", "slab": {"atoms": 60, "thickness_A": 16.0, "surface_cell": {"a": 5.54, "b": 7.65, "gamma": 90.0}}}, "values": {"surface_energy_J_per_m2": 0.79, "ionisation_energy_eV": 7.49, "electron_affinity_eV": 2.38, "ionisation_energy_hse06_eV": 8.09, "electron_affinity_hse06_eV": 1.82, "gap_at_face_eV": 4.41, "empty_surface_states_below_conduction_bottom_eV": 0.7, "tensile_surface_stress_averaged_over_directions_N_per_m": 0.5, "outer_atoms_move_out_from_slab_middle_A": {"F": -0.16}, "moment_within_spheres_of_topmost_atoms_μB": {"Ni": 1.69}, "their_moment_within_spheres_in_the_crystal_μB": {"Ni": 1.74}}, "ground_state": {"method": "r²SCAN+U", "program": "dft", "energy_above_hull_meV_per_atom": 0, "magnetic_order": "antiferromagnetic"}, "run_times": {"this_property": ["The learned potential PET-OMat, first guess at the structure, which DFT may not use (20 atoms): 8 s on 4 vCPUs (Intel Xeon).", "The learned potential PET-OMat, screening and relaxations of candidate slabs, 4 runs: from 54 s (at most 96 atoms, 1 face) to 5.4 min (at most 200 atoms, 2 faces) on 16 vCPUs, summing to 11 min.", "r²SCAN+U single point, 13 runs (spin-polarised): from 12 s (40 atoms, 9 k-points, cell with vacuum) to 2.3 min (60 atoms, 16 k-points, cell with vacuum) on 16 vCPUs, summing to 9.2 min.", "r²SCAN+U relaxation in a fixed cell, 6 runs (spin-polarised, cell with vacuum): from 24 s (40 atoms, 9 k-points, 6 steps) to 2.3 min (60 atoms, 9 k-points, 5 steps) on 16 vCPUs, summing to 8.2 min.", "r²SCAN+U single point with band energies, 3 runs (60 atoms, spin-polarised, cell with vacuum): from 72 s (12 k-points, bands at 29 k-points) to 4.5 min (16 k-points, bands at 38 k-points) on 16 vCPUs, summing to 7.6 min.", "r²SCAN+U single point with band energies, 2 runs (20 atoms, bands at 1 k-point, spin-polarised): 33 s (24 k-points) and 40 s (32 k-points) on 4 vCPUs (Intel Xeon).", "HSE06 single point with band energies (20 atoms, 24 k-points, bands at 2 k-points, spin-polarised): 61 s on 16 vCPUs (Intel Xeon).", "HSE06 single point, 3 runs (40 atoms, spin-polarised, cell with vacuum): from 71 s to 3.9 min (both of those: 6 k-points) on 16 vCPUs, summing to 6.6 min.", "Together these used 12 vCPU-hours.", "These runs were for 3 cuts of its faces together."]}}